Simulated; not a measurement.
{"formula": "NiZr2S4", "space_group": "Fd-3m", "property": "relaxed structure and formation energy", "method": {"name": "r²SCAN", "program": "dft", "known_error": "On compounds other than oxides and halides in our tests, it missed measured formation enthalpies by 0.06 eV per atom and volumes by 1.6% on average. Its competing phases and elements may have used any of our builds. Put on one zero, their energies agreed within 0.13 meV per atom in nine of ten, but about one magnetic run in fifty ended in another state."}, "notes": ["A learned potential took the relaxation's first steps, and DFT finished it. No distortion of lower symmetry was looked for, except any that an order of spins or orbitals brings, so the crystal may be unstable against one.", "The hull is built from a list of measured and predicted phases of these elements, in the same method. Most of those were relaxed by a learned potential and then loosely by DFT, which in a few left the potential's cell as it was.", "In our tests the cohesive energies of 22 transition metals missed by 0.4 eV per atom on average, and a compound carries its elements' errors in proportion."], "caution": "Some of these results are doubtful; see the notes after them.", "structure": {"origin_choice": 2, "cell": {"a": 10.289}, "sites": [["Ni", "8a", 0.125, 0.125, 0.125], ["Zr", "16d", 0.5, 0.5, 0.5], ["S", "32e", 0.249, 0.249, 0.249]], "relaxed_in": "r²SCAN", "before_relaxation": {"source": "a calculated one from the Alexandria database", "space_group": "Fd-3m", "origin_choice": 2, "cell": {"a": 10.336}, "sites": [["Ni", "8a", 0.125, 0.125, 0.125], ["Zr", "16d", 0.5, 0.5, 0.5], ["S", "32e", 0.2489, 0.2489, 0.2489]]}}, "values": {"formation_energy_eV_per_atom": -1.502, "energy_above_hull_meV_per_atom": 65, "cohesive_energy_eV_per_atom": 5.48, "band_gap_eV": 0.0, "states_at_fermi_level_per_eV_per_atom": 0.22, "unenhanced_sommerfeld_coefficient_mJ_per_K2_per_mol_of_atoms": 0.52, "density_g_per_cm3": 4.5, "volume_Å3_per_atom": 19.45, "magnetic_order": "none", "dimensions_of_bonding": 3, "is_polar": false, "nearest_neighbours_Å": {"Ni–S": 2.21, "Zr–S": 2.58}, "neighbours": {"Ni": "4 S at 2.21 Å [NiS₄ tetrahedron]", "Zr": "6 S at 2.58 Å [ZrS₆ octahedron]", "S": "1 Ni at 2.21 Å and 3 Zr at 2.58 Å"}, "shortest_distances_of_other_pairs_Å": {"Zr–Zr": 3.64}, "lowest_mixture_of_other_formulas": [{"formula": "Ni2Zr3S6", "space_group": "R3", "share_of_atoms": 0.786, "formation_energy_eV_per_atom": -1.502, "structure_is_from": "our own calculations"}, {"formula": "ZrS2", "space_group": "P-3m1", "share_of_atoms": 0.214, "formation_energy_eV_per_atom": -1.793, "structure_is_from": "the Materials Project"}], "energy_above_that_mixture_meV_per_atom": 62}, "notes_on_the_results": {"notes": ["The states at the Fermi level are averaged over about 0.1 eV. Its bands overlap so little that this average may be what gives it most of them, so they and the Sommerfeld coefficient are only rough.", "Through its 4 S, Ni shares corners with 12 Zr. Through its 6 S, Zr shares edges with 6 Zr, and corners with 6 Ni.", "The formation energy is relative to ferromagnetic fcc Ni, ω-Zr (lower in r²SCAN than its usual form) and orthorhombic S₈.", "The crystal lies 65 meV per atom above another structure of this formula, one from the Materials Project in space group Cm. That structure has a formation energy of −1.567 eV per atom and 19.4 Å³ per atom, and is listed with 7 atoms in its primitive cell. On its own mesh of k-points, that structure's gap is 0.2 eV in r²SCAN (a full calculation, which looks between those k-points, may find it up to 1 eV narrower, or closed).", "No lower state came from starting with parallel or opposed spins.", "It has no gap, as the valence and conduction bands overlap, by at least 0.07 eV."]}, "run_times": {"relaxation_and_ground_state": ["The learned potential PET-OMat, first guess at the structure, which DFT may not use (14 atoms): 9 s on 4 vCPUs (Intel Xeon).", "r²SCAN single point, 8 runs (14 atoms): from 7 s (5×5×5 k-mesh, light settings) to 35 s (5×5×5 k-mesh, spin-polarised, light settings) on 4 vCPUs (AMD EPYC), summing to 1.9 min.", "r²SCAN single point, 2 runs (28 atoms, 64 k-points, spin-polarised, light settings): 10 to 25 s each on 16 vCPUs (AMD EPYC).", "r²SCAN relaxation (14 atoms, 5×5×5 k-mesh, 5 steps): 15 s on 4 vCPUs (AMD EPYC).", "r²SCAN single point with band energies, 2 runs (14 atoms, 6×6×6 k-mesh): 8 s (bands at 47 k-points) and 12 s (bands at 110 k-points) on 16 vCPUs.", "r²SCAN single point with band energies, 2 runs (14 atoms, 6×6×6 k-mesh): 13 s (bands at 15 k-points) and 14 s (bands at 13 k-points) on 4 vCPUs (AMD EPYC).", "Together these used 26 vCPU-minutes."]}}